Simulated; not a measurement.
{"formula": "BaPr2CuO5", "space_group": "P4/mbm", "property": "band gap", "method": {"name": "HSE06, without phonons or spin–orbit coupling", "program": "our DFT code", "known_error": "In our tests on nine magnetic oxides of copper, HSE06's gap was always wider than the measured one, by 1.4 eV on average."}, "notes": ["The least direct gap is taken within one spin.", "HSE06's band edges were sought on its k-mesh, at points where the ground state's bands lie at or near their edges, and where its own levels pointed to a narrower gap. So a place that symmetry doesn't fix is usually taken from those bands, and is only rough.", "Real 4f levels can lie within the gap, and absorb light below it.", "Excitations within a partly filled d shell can absorb light far below this gap.", "Coordinates of k are in the reciprocal axes of the conventional cell.", "The remaining notes are on the crystal's structure and ground state.", "Pr is calculated as trivalent, with its 4f electrons held in the core, so their moment and levels are left out. Its PAW file is pslibrary's, regenerated with an added f projector that was set by agreement with VASP.", "Pr's filled 4f level can really lie above the anions' bands, and narrow the gap greatly. Pr₂O₃'s measured optical gap is 3.9 eV (quoted by Boust et al., arXiv:2110.00400), while in our test HSE06 gave 5.3 with Pr's 4f shell frozen.", "r²SCAN can choose the wrong magnetic order, or give one to a crystal that really has none."], "caution": "The crystal's structure or ground state is in some doubt; see the notes after the results.", "structure": {"cell": {"a": 6.778, "c": 5.845}, "sites": [["Ba", "2a", 0, 0, 0], ["Pr", "4h", 0.1723, 0.6723, 0.5], ["Cu", "2d", 0, 0.5, 0], ["O", "2b", 0, 0, 0.5], ["O", "8k", 0.3616, 0.8616, 0.2396]], "relaxed_in": "r²SCAN", "starting_structure": "a calculated one from the Materials Project"}, "values": {"band_gap_eV": 3.6, "gap_type": "between opposite spins", "valence_top_at": "M", "conduction_bottom_at": "near k = (0.3, 0.27, 0.5)", "least_direct_gap_eV": 3.79, "least_direct_gap_at": "Γ", "sizes_of_the_largest_moments_within_atomic_spheres_μB": {"Cu": 0.69}}, "ground_state": {"method": "r²SCAN", "program": "our DFT code", "energy_above_hull_meV_per_atom": 0, "band_gap_eV": 1.55, "magnetic_order_without_4f_moments": "ferromagnetic", "kind_of_order_is_decided_in_this_method": false}, "notes_on_the_results": {"notes": ["The valence top is in the majority spin, and the conduction bottom in the other.", "The remaining notes are on the crystal's structure and ground state.", "The magnetic order is undecided, since the lowest states are too close to rank with confidence.", "The gap depends on the order: in r²SCAN and on the same k-points, another state, with opposed spins and no net moment, has a gap that is 0.11 eV wider."]}, "run_times": {"this_property": ["Our DFT code, HSE06 single point with band energies (18 atoms, 36 k-points, bands at 6 k-points, spin-polarised): 5.2 min on 16 vCPUs (AMD EPYC)."]}}